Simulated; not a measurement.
{"formula": "CaLaV2O6", "space_group": "Pm", "property": "orbital make-up of the electronic states", "method": {"name": "r²SCAN+U (U = 1 eV on V), with Löwdin's projections of the states", "program": "our DFT code", "known_error": "In our tests on eleven compounds of Cr to Ni, VASP's U, which acts on other orbitals than our DFT code's, gave the d states 1 to 9 points more of the valence edge, in one made the lowest empty state another band's, and moved the d states' centre up by up to 0.4 eV and the anion's p down by up to 0.6 in the five where those were compared, while another choice of orbitals often changes a share by 10 to 60% of itself."}, "notes": ["Our DFT code projects the states on free atoms' orbitals, made orthogonal by Löwdin's method, and our own script averages over energy, so counts and shares are approximate.", "A shell's centre is the mean energy of the middle 80% of its filled states, over all its element's atoms, and its marks are the means around their 10% and 90% points. Its count includes its share of the bonds, so a formally empty shell has one too.", "What a shell has below the lowest energy that is counted, as in the 2s bands of N, O and F, is left out, so its count can be short.", "Energies are from the valence-band top, and states are counted down to −12 eV. A shell may have gaps between its marks, so its centre is a mean and needn't be a level. Weight in a distant band can pull a mark far out, and the centre too.", "The U lowers the filled states of the shell that it acts on and raises the empty ones, so these figures depend on its size.", "The shares of the highest filled and the lowest empty state are means over any states that are degenerate with them. Those within 0.3 eV can differ, since a flatter band nearby can outweigh that state.", "The rest of the states lies in shells that aren't named, such as most elements' outer s, or in no orbital, as between the atoms. Most metals' empty p shells aren't projected on, so their neighbours' counts and shares take in part of that weight.", "The empty d shell of Ca is projected on for the shares, and not for the counts.", "The d shells of Ca and La are wide enough to take in part of the neighbours' states, so their weight in the filled states can be too high.", "The f shell of La is empty in the free atom, so its count is mixed in from other states, and its weight in the filled states depends much on the projection.", "The remaining notes are on the crystal's structure and ground state.", "In our tests on oxides, the gap in r²SCAN with a U missed measured ones by 0.5 eV on average, and was about as often too wide as too narrow.", "r²SCAN+U can choose the wrong magnetic order, or give one to a crystal that really has none.", "With a U, an order of the d orbitals can distort a crystal far more than it really does."], "caution": "The crystal's structure or ground state is in some doubt; see the notes after the results.", "structure": {"cell": {"a": 5.438, "b": 7.734, "c": 5.446, "beta": 90.43}, "sites": [["Ca", "1a", 0, 0, 0], ["Ca", "1b", 0.498, 0.5, 0.5732], ["La", "1a", 0.4873, 0, 0.5085], ["La", "1b", 0.9886, 0.5, 0.0593], ["V", "2c", 0.4921, 0.2495, 0.035], ["V", "2c", 0.9913, 0.2503, 0.5349], ["O", "1a", 0.5691, 0, 0.0466], ["O", "1a", 0.9292, 0, 0.5543], ["O", "1b", 0.0637, 0.5, 0.5223], ["O", "1b", 0.4251, 0.5, 0.0178], ["O", "2c", 0.2042, 0.2101, 0.2514], ["O", "2c", 0.2816, 0.2179, 0.7659], ["O", "2c", 0.6928, 0.2865, 0.3103], ["O", "2c", 0.7715, 0.2851, 0.8138]], "relaxed_in": "r²SCAN+U (U = 1 eV on V)", "starting_structure": "a guess, made by putting other elements into another crystal's structure, and relaxing or resizing it with learned potentials"}, "values": {"filled_shells": {"La 5d": {"electrons_per_atom": 1.2, "centre_eV": -4.91, "lower_mark_eV": -6.3, "upper_mark_eV": -2.9}, "La 4f": {"electrons_per_atom": 0.2, "centre_eV": -3.78, "lower_mark_eV": -5.7, "upper_mark_eV": -1.9}, "V 3d": {"electrons_per_atom": 3.0, "centre_eV": -3.57, "lower_mark_eV": -6.2, "upper_mark_eV": -0.4}, "O 2p": {"electrons_per_atom": 5.0, "centre_eV": -4.35, "lower_mark_eV": -6.2, "upper_mark_eV": -2.7}}, "shares_within_0.3_eV_of_the_valence_band_top_percent": {"V 3d": 71, "O 2p": 25, "La 5d": 1, "Ca 3d": 1, "La 4f": 1, "the rest": 1}, "shares_within_0.3_eV_of_the_conduction_band_bottom_percent": {"V 3d": 76, "O 2p": 19, "La 5d": 2, "Ca 3d": 1, "La 4f": 1, "the rest": 2}, "shares_of_the_highest_filled_state_percent": {"V 3d": 70, "O 2p": 27, "La 5d": 1, "Ca 3d": 1, "La 4f": 1, "the rest": 1}, "shares_of_the_lowest_empty_state_percent": {"V 3d": 76, "O 2p": 17, "La 5d": 3, "Ca 3d": 1, "La 4f": 1, "the rest": 3}}, "ground_state": {"method": "r²SCAN+U", "program": "our DFT code", "energy_above_hull_meV_per_atom": 0, "magnetic_order": "antiferromagnetic"}, "notes_on_the_results": {"notes": ["The remaining notes are on the crystal's structure and ground state.", "The crystal's structure is within 0.1 Å of space group Pmn2_1.", "The crystal's relaxation began in space group Pmn2_1 with 20 atoms in the primitive cell, and didn't keep that symmetry.", "The electrons with a U may settle in several states, and this is the lowest that a search found in this cell."]}, "run_times": {"this_property": ["Our DFT code, r²SCAN+U single point with density of states, 2 runs (40 atoms, 4×4×4 k-mesh, 392-point k-mesh for the density of states, spin-polarised): 14 to 15 min each on 16 vCPUs (AMD EPYC).", "Of these, the runs added for the analysis of the shells (methods run: r²SCAN+U) used 4.0 vCPU-hours.", "Of these, the runs added for the analysis of the band edges (methods run: r²SCAN+U) used 3.7 vCPU-hours.", "A calculation may also rest on runs that weren't added for it."]}}